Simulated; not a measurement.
{"formula": "Na4BiNp3S8", "space_group": "R-3m", "property": "relaxed structure and formation energy", "method": {"name": "r²SCAN", "program": "dft", "known_error": "On compounds of Pa to Cm in our tests, with or without rVV10, it missed over 50 measured formation enthalpies by 0.07 to 0.08 eV per atom and 147 volumes by 2.2% on average."}, "notes": ["A learned potential took the relaxation's first steps, and DFT finished it. No distortion of lower symmetry was looked for, except any that an order of spins or orbitals brings, so the crystal may be unstable against one.", "The values with spin–orbit coupling rest on a further run, with no atom moved and the spins started along c. All the others leave it out. With Pa to Cm we haven't tested the coupling's effect on the formation energy against measurement, and it can differ much between functionals and between programs.", "The hull is built from a list of measured and predicted phases of these elements, in the same method. Most of those were relaxed by a learned potential and then loosely by DFT, which in a few left the potential's cell as it was.", "In our tests the cohesive energies of Th to Cm missed by up to 1 eV per atom.", "Without spin–orbit coupling, which lowers free atoms of Tl, Pb, Bi and Po, the cohesive energy is too high.", "A label such as Na1 counts that element's sites, in the structure's order.", "The formation energy is relative to bcc Na, rhombohedral Bi, α-Np and orthorhombic S₈.", "Our list of phases has no other structure of this formula, so none was compared.", "A partly filled 5f shell has several states in r²SCAN, and a calculation can end in one that is up to 0.1 eV per atom above the lowest, with another gap and another ranking of the magnetic orders.", "The moments on neptunium are the spins alone, without the orbital moment, which opposes the spin and is usually as large or larger. The real moments on neptunium, and their order, may be quite different, or they may vanish.", "Neptunium has no stable isotope, so this crystal is radioactive.", "Its two gaps alone don't show whether spin–orbit coupling has inverted the bands.", "With spin–orbit coupling a gap in r²SCAN is usually too narrow, unless the bands are inverted, so it needn't be nearer the real one than the gap without.", "r²SCAN can choose the wrong magnetic order, or give one to a crystal that really has none."], "caution": "Some of these results are doubtful; see the notes after them.", "structure": {"cell": {"a": 8.183, "c": 19.946}, "sites": [["Na", "3a", 0, 0, 0], ["Na", "9e", 0.5, 0, 0], ["Bi", "3b", 0, 0, 0.5], ["Np", "9d", 0.5, 0, 0.5], ["S", "6c", 0, 0, 0.2443], ["S", "18h", 0.1659, 0.8341, 0.0882]], "relaxed_in": "r²SCAN", "before_relaxation": {"source": "a calculated one from the Alexandria database", "space_group": "R-3m", "cell": {"a": 8.092, "c": 20.037}, "sites": [["Na", "3a", 0, 0, 0], ["Na", "9e", 0.5, 0, 0], ["Bi", "3b", 0, 0, 0.5], ["Np", "9d", 0.5, 0, 0.5], ["S", "6c", 0, 0, 0.2412], ["S", "18h", 0.1631, 0.8369, 0.0895]]}}, "values": {"formation_energy_eV_per_atom": -1.671, "energy_above_hull_meV_per_atom": 4, "cohesive_energy_eV_per_atom": 4.38, "band_gap_eV": 0.85, "density_g_per_cm3": 5.46, "volume_Å3_per_atom": 24.1, "magnetic_order": "ferromagnetic", "kind_of_order_is_decided_in_this_method": false, "net_moment_μB_per_formula_unit": 12.0, "formation_energy_with_spin_orbit_eV_per_atom": -1.611, "band_gap_with_spin_orbit_eV": 0.34, "dimensions_of_bonding": 3, "is_polar": false, "nearest_neighbours_Å": {"Np–S": 2.82, "Bi–S": 2.84, "Na–S": 2.94}, "neighbours": {"Na1": "6 S at 2.94 Å [NaS₆ octahedron]", "Na2": "6 S (4 at 2.95 and 2 at 2.96 Å) [NaS₆ octahedron]", "Bi": "6 S at 2.84 Å [BiS₆ octahedron]", "Np": "6 S (2 at 2.82 and 4 at 2.83 Å) [NpS₆ octahedron]", "S1": "3 Np at 2.82 Å and 3 Na at 2.96 Å", "S2": "2 Np at 2.83 Å, 1 Bi at 2.84 Å and 3 Na (1 at 2.94 and 2 at 2.95 Å)"}, "lowest_mixture_of_other_formulas": [{"formula": "Na2NpS3", "space_group": "C2/m", "share_of_atoms": 0.675, "formation_energy_eV_per_atom": -1.746, "structure_is_by_analogy": true}, {"formula": "Np2S3", "space_group": "Pnma", "share_of_atoms": 0.188, "formation_energy_eV_per_atom": -2.181, "structure_is_from": "the Materials Project"}, {"formula": "NaBiS2", "space_group": "R-3m", "share_of_atoms": 0.1, "formation_energy_eV_per_atom": -0.878, "structure_is_from": "the Materials Project"}, {"formula": "Bi", "share_of_atoms": 0.037}], "energy_above_that_mixture_meV_per_atom": 4}, "notes_on_the_results": {"notes": ["Through its 6 S, Na1 shares edges with 6 Na and 6 Np, and corners with 6 Bi. Through its 6 S, Na2 shares edges with 6 Na, 2 Bi and 4 Np, and corners with 6 Np. Through its 6 S, Bi shares edges with 6 Na and 6 Np, and corners with 6 Na. Through its 6 S, Np shares edges with 6 Na, 2 Bi and 4 Np, and corners with 6 Na.", "The magnetic order is undecided, since the lowest states are too close to rank with confidence.", "The gap depends on the order: in r²SCAN and on the same k-points, another state, with opposed spins and no net moment, has a gap that is 0.15 eV wider.", "Whether the band gap is direct is left open, since the calculated cell is nearly 4 copies of a smaller one, whose bands it folds together. r²SCAN puts the filled 5f levels of neptunium too high and the empty ones too low, so the real gap may be much wider than r²SCAN's."]}, "run_times": {"relaxation_and_ground_state": ["The learned potential PET-OMat, first guess at the structure, which DFT may not use (16 atoms): 12 s on 4 vCPUs (Intel Xeon).", "r²SCAN single point, 2 runs (16 atoms, spin-polarised): 4.0 min (4×4×4 k-mesh, light settings) and 4.2 min (3×3×3 k-mesh) on 4 vCPUs (Intel Xeon).", "r²SCAN single point, 8 runs (spin-polarised): from 30 s (16 atoms, 4×4×4 k-mesh, light settings) to 4.1 min (32 atoms, 64 k-points) on 16 vCPUs, summing to 17 min.", "r²SCAN relaxation (16 atoms, 4×4×4 k-mesh, spin-polarised, 6 steps): 3.2 min on 16 vCPUs (Intel Xeon).", "r²SCAN single point with band energies, 2 runs (16 atoms, 128 k-points, spin-polarised): 98 s (bands at 3 k-points) and 1.7 min (bands at 60 k-points) on 16 vCPUs (Intel Xeon).", "r²SCAN single point with band energies (16 atoms, 3×3×3 k-mesh, bands at 13 k-points, spin-polarised): 5.5 min on 4 vCPUs (Intel Xeon).", "r²SCAN+SOC single point with band energies, 2 runs (16 atoms, 3×3×3 k-mesh): 3.2 min (bands at 13 k-points) and 3.7 min (with a search for the band edges over many further k-points) on 16 vCPUs.", "Together these used 9.0 vCPU-hours."]}}